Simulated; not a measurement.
{"formula": "Ag2HgI4", "space_group": "I-4", "property": "lattice thermal conductivity", "of": {"temperature_K": 600}, "method": {"name": "the phonons' Boltzmann equation with three-phonon, four-phonon and isotope scattering, and wave-like tunnelling between branches, on forces from r²SCAN+rVV10", "program": "The DFT code, phono3py 4.13 and FourPhonon 1.3, with our own scripts for the force constants", "known_error": "In our tests near 300 K, some in PBEsol, crystals that were too anharmonic for this method or had imaginary modes came out at 0.3 to 4 times the measured value."}, "notes": ["An element's sites are numbered in the order in which the structure lists them.", "Wavevectors q are in the reciprocal axes of the conventional cell.", "The values leave out spin–orbit coupling.", "The remaining notes are on the crystal's structure and ground state.", "r²SCAN+rVV10 puts Cu's and Ag's filled d levels too high, so such a compound's gap is typically 1 to 2 eV too narrow, and can close.", "With spin–orbit coupling a gap in r²SCAN+rVV10 is usually too narrow, so it needn't be nearer the real one than the gap without."], "caution": "Some of these results are doubtful; see the notes after them.", "values": {"conductivity_W_per_m_K": null}, "structure": {"cell": {"a": 6.344, "c": 12.636}, "sites": [["Ag", "2a", 0, 0, 0], ["Ag", "2c", 0, 0.5, 0.25], ["Hg", "2b", 0, 0, 0.5], ["I", "8g", 0.23, 0.2703, 0.635]], "relaxed_in": "r²SCAN+rVV10", "starting_structure": "a measured one from the Crystallography Open Database"}, "ground_state": {"method": "r²SCAN+rVV10", "program": "dft", "energy_above_hull_meV_per_atom": 5, "magnetic_order": "none"}, "notes_on_the_results": {"notes": ["The conductivity isn't settled, since in displacements as large as thermal motion's at 600 K the cubic forces are 47.3% of the harmonic ones, and we trust force constants of the lattice at rest only up to 30%. The fitted force constants give no imaginary phonon.", "Its phonons' widths are on average 34.5% of their frequencies, counting none as over 100%, where we trust this perturbation theory only up to 8%. Without four-phonon scattering, whose calculated rates are unsure once they are so high, the mean width would be 14.5%. The solution itself came to 0.21 W/(m K), as a mean over directions. That and the figures below may be far off, and count as no values. In our tests, crystals that were too anharmonic mostly came out at 0.4 to 0.9 times their measured conductivities, but CuI at 4 times. The force constants were fitted to the forces in 206 randomly displaced supercells, with Born charges found by perturbation theory with r²SCAN.", "By direction, the solution came to 0.22 W/(m K) in the plane of a and b, and 0.20 along c.", "The heat capacity is 1.14 MJ/(m³ K). In displacements as large as classical thermal motion's, the cubic forces are 47% of the harmonic ones. The strongest bonds set that figure, which says little of a loosely held atom. Over all the modes, most of which carry little heat, the phonons' widths are on average 34.5% of their frequencies, and would be 14.5% without four-phonon scattering. Four-phonon collisions make 54% of the scattering of those that carry the heat.", "Half of the heat is carried by phonons below 13 cm⁻¹, and nine tenths below 32, in a spectrum that reaches 134 and whose widest gap runs from 49 to 79. Half is carried by free paths of over 2.9 nm, in modes that hold 0.78% of the heat capacity. Half is carried by phonons that are faster than 0.92 km/s, and half by those that live longer than 2.9 ps. These medians follow whichever modes still carry the heat, so more scattering can raise them.", "By frequency, in steps of 5 cm⁻¹ from zero, the shares of the heat are 7, 29, 22, 17, 7, 5, 5, 2 and 2%, with 3% above 45. By branch, counted from the lowest at each wavevector, the first 6 carry 30, 33, 17, 3, 4 and 3%, and the other 15 together 10%.", "These are the 8 modes with the largest shares of the heat on this mesh of 1,694 wavevectors, each with its number of equivalent wavevectors, its frequency, speed and lifetime, and their joint share: branch 3 at q = (1/11, 0, 0), ×4, 10 cm⁻¹, 2.0 km/s, 6.8 ps, 3.5%; branch 2 at q = (1/11, 0, 1/7), ×8, 8 cm⁻¹, 1.3 km/s, 9.1 ps, 3.3%; branch 2 at q = (1/11, 1/11, 1/7), ×8, 7 cm⁻¹, 1.2 km/s, 12 ps, 3.2%; branch 2 at q = (1/11, 0, 0), ×4, 5 cm⁻¹, 1.0 km/s, 22 ps, 3.1%; branch 3 at q = (1/11, 0, 1/7), ×8, 13 cm⁻¹, 1.9 km/s, 3.5 ps, 2.7%; branch 1 at q = (1/11, 0, 1/7), ×8, 4 cm⁻¹, 0.81 km/s, 18 ps, 2.4%; branch 3 at q = (0, 0, 1/7), ×2, 7 cm⁻¹, 1.9 km/s, 14 ps, 2.3%; branch 1 at q = (1/11, 0, 0), ×4, 5 cm⁻¹, 0.99 km/s, 17 ps, 2.1%. The modes nearest Γ also stand for the longer waves that the mesh misses, so their shares, and those of the lowest frequencies, depend on the mesh. The four-phonon rates are sampled at random, so the lifetime and share of a mode that is scattered mostly that way can be far off.", "It would be 51% higher without four-phonon scattering, the same with one isotope of each element, and the same by relaxation times, which treat every collision as resisting the flow. Tunnelling between modes gives 72% of it, or 0.15 W/(m K), which is left out of the shares of the heat above. Our own correction for the longest sound waves, which phono3py's mesh samples poorly, gives 3% of the conductivity. In grains of 100 nm, whose walls scatter every phonon, it is 0.21 W/(m K), or 100% as much. That includes 0.15 W/(m K) of tunnelling, which was calculated again with the walls' scattering added to the modes' widths. Of the heat in those grains, tunnelling aside, half is carried below 14 cm⁻¹ and nine tenths below 32, and the lowest three branches carry 79%. With tunnelling, the conductivity within such a grain is 0.22 W/(m K) along a, 0.22 along b and 0.19 along c. Tunnelling isn't calculated again for the mean values without four-phonon scattering and with one isotope of each element, but is held at 0.15 W/(m K).", "By the fitted force constants, the lowest optical mode at Γ is 23 cm⁻¹, moving the atoms mostly perpendicular to c, with 42% of its kinetic energy on Ag (29% on Ag2 and 13% on Ag1), 41% on I and 17% on Hg; and the lowest mode of the waves that double the cell, at q = (1/2, 1/2, 0), is 15 cm⁻¹, moving the atoms mostly perpendicular to c, with 40% of its kinetic energy on Hg, 36% on I and 24% on Ag (24% on Ag1). Under 40 cm⁻¹ the fit can be off by tens of cm⁻¹, and can hide a weak instability. A mode can be low because its atoms are heavy, so these shares needn't show which atom is held most loosely.", "At 600 K its phonons are strongly damped. Heat then also shifts their frequencies, which is left out, and can change the value by a third or more.", "A separate calculation of its harmonic spectrum, by frozen waves, found no imaginary mode at its own wavevectors."]}, "run_times": {"this_property": ["Drawing of randomly displaced supercells: 1 s on 4 vCPUs (AMD EPYC).", "r²SCAN+rVV10 single point, 182 runs: from 6 s (21 atoms, 12 k-points) to 23 s (35 atoms, 16 k-points) on 16 vCPUs (AMD EPYC), summing to 39 min.", "r²SCAN+rVV10 single point, 28 runs (21 atoms, 9 k-points): 20 to 27 s each on 4 vCPUs (AMD EPYC), summing to 11 min.", "r²SCAN DFPT permittivity and Born charges with their ground state (7 atoms, 75 k-points, further k-points of its own for the field's response): 31 s on 16 vCPUs (AMD EPYC).", "phono3py and FourPhonon, phonon Boltzmann transport with three-phonon scattering and randomly sampled four-phonon processes, after a fit of force constants to given forces (7 atoms, 1,694 three-phonon q-points): 4.6 min on 16 vCPUs (AMD EPYC).", "Together these used 13 vCPU-hours."]}}